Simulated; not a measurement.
{"formula": "NiO", "space_group": "Fm-3m", "property": "the electronic and static permittivities, Born charges and optical vibrations at Γ", "method": {"name": "the dielectric response, starting from the crystal as relaxed in B3LYP", "program": "our DFT code", "run_in": "B3LYP", "as_run": ["Our DFT code calculated the response to a field and the vibrations at Γ by perturbation theory in B3LYP, for the relaxed crystal, in its magnetic order and averaged over that order's domains."], "by_quantity": ["birefringence: B3LYP, of the electrons alone, at long wavelengths; in size", "refractive index: B3LYP, of the electrons alone, at long wavelengths"], "in_general": "Perturbation theory gives the electronic permittivity and, except in most magnets, the Born charges. Where it can't take the ground state's functional, another stands in. Harmonic vibrations give the ions' part. Against measurements, r²SCAN's electronic permittivity was typically 5% off (HSE06's 2%), at worst 31% high or 66% low, and the top frequency 3%. Across 120 crystals, r²SCAN's static permittivity was typically 4% off below 20, and 21% above. Our DFT code gives the electrons' response and force constants. A repeat uses VASP. Our own scripts take slopes where runs give only forces or Berry phases, impose symmetry and sum rules, find the modes, and apply Gonze and Lee's formulas."}, "structure": {"cell": {"a": 4.22}, "sites": [["Ni", "4a", 0, 0, 0], ["O", "4b", 0.5, 0.5, 0.5]], "relaxed_in": "B3LYP", "starting_structure": "a measured one from the Crystallography Open Database"}, "values": {"electronic_permittivity": 5.57, "static_permittivity": 14.4, "refractive_index": 2.36, "birefringence": 0, "lowest_optical_vibration_at_Γ_in_cm⁻¹": 348, "highest_vibration_at_Γ_without_the_longitudinal_shift_in_cm⁻¹": 348, "highest_vibration_at_Γ_with_the_longitudinal_shift_in_cm⁻¹": 561}, "notes_on_the_results": {"notes": ["Our DFT code calculated the response to a field and the vibrations at Γ by perturbation theory in B3LYP, for the relaxed crystal, in its magnetic order and averaged over that order's domains.", "Electronic permittivity ε∞, with the ions held: 5.57. Well below the gap and above the vibrations, the mean gives a refractive index of 2.360.", "Born charges in e, as means over directions: Ni +2.27, O −2.27.", "Static permittivity, with the ions free and the cell held: 14.4. The ions' part comes from the vibration at 348 cm⁻¹, whose kinetic energy is 79% O and 21% Ni.", "Optical vibrations at Γ, without the longitudinal shift, in cm⁻¹: 348* (×3). Those marked * are infrared-active. With the field that a long polar wave brings, the highest frequency in any direction is 561 cm⁻¹."]}, "run_times": {"this_calculation": ["Our DFT code, B3LYP DFPT Γ-point phonons with their ground state (4 atoms, 392 k-points, spin-polarised): 4.2 min on 16 vCPUs (Intel Xeon).", "Our DFT code, B3LYP single point (4 atoms, 108 k-points, spin-polarised): 7 s on 16 vCPUs (Intel Xeon).", "Our DFT code, B3LYP DFPT permittivity and Born charges with their ground state (4 atoms, 108 k-points, spin-polarised): 24 s on 16 vCPUs (Intel Xeon).", "Together these used 76 vCPU-minutes."]}}